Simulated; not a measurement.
{"formula": "Zr5SiSb3", "space_group": "P6_3/mcm", "property": "optical response and colour of a metal", "method": {"name": "r²SCAN", "program": "dft", "known_error": "In our tests on 21 metals, its reflectance near 633 nm missed the measured one by 4 percentage points in the median, but by 19 to 28 in copper, TiN and AuAl₂, and in an earlier test by 38 in VN."}, "notes": ["The spectrum is that of independent particles, without local fields or spin–orbit coupling. The free electrons' damping isn't calculated, but taken as 0.1 eV. The transitions between bands are smeared by 0.1 eV, and their lifetimes, which would smooth peaks and dips, are left out.", "A reflectance is a flat surface's at normal incidence, and the colour is that of its mirror reflection in daylight. They and ε are means over polarisations. The film is free-standing and has that mean ε, and the sunlight is AM1.5G. The sphere is far smaller than the wavelength, and a value for a range is a mean over photon energy.", "The lowest plasmon is taken as the first energy at which ε₁ rises through zero with an ε₂ under 2, or under 5 if that zero is sharp. The strongest peak of energy loss can lie far higher. Over 8 eV ε₁ often grazes zero, so the plasmon can be many eV wide, and another zero could have counted. Its energy hasn't been tested against measurement."], "structure": {"cell": {"a": 8.642, "c": 5.837}, "sites": [["Zr", "4d", "1/3", "2/3", 0], ["Zr", "6g", 0.26, 0, 0.25], ["Si", "2b", 0, 0, 0], ["Sb", "6g", 0.6047, 0, 0.25]], "relaxed_in": "r²SCAN", "starting_structure": "a calculated one from the Materials Project"}, "values": {"unscreened_plasma_energy_of_free_electrons_eV": 2.59, "least_unscreened_plasma_energy_over_polarisations_eV": 2.28, "polarisation_of_plasmon_and_onset": "along c", "lowest_plasmon_eV": 17.66, "interband_onset_eV": null, "reflectance_percent": {"450 nm": 44, "550 nm": 49, "633 nm": 57, "650 nm": 57}, "permittivity_at_633_nm": {"ε1": -3.5, "ε2": 20}, "interband_ε2": {"0.5 eV": 65, "0.75 eV": 46, "1 eV": 36, "1.25 eV": 42, "1.5 eV": 35, "2 eV": 19, "3 eV": 14, "5 eV": 12}, "plasmonic_quality_−ε1/ε2_at_633_nm": 0.18, "colour_CIELAB": {"L*": 77, "a*": 4, "b*": 6, "C*": 7}, "sunlight_absorbed_by_an_opaque_piece_percent": 43, "daylight_through_a_10_nm_film_percent": 28, "width_of_hyperbolic_range_eV": 0.0, "absorption_of_a_small_sphere_in_water_um2_per_um3": {"400 to 700 nm": 16, "700 to 1350 nm": 4.0}, "mean_interband_ε2_from_800_to_2500_nm": 43}, "ground_state": {"method": "r²SCAN", "program": "dft", "energy_above_hull_meV_per_atom": 0, "magnetic_order": "none"}, "notes_on_the_results": {"notes": ["The free electrons' plasma energy is 2.59 eV (2.3 across c and 3.1 along c). The plasmon is given for light polarised along c, where the crystal conducts best. That polarisation's ε₁ first rises through zero at 0.48 eV, but with an ε₂ of 83 that is too damped to count as a plasmon. The lowest zero that is sharp, or has little loss, is the plasmon at 17.66 eV.", "For light polarised along c, the ε₂ of the transitions between bands is already over 1 at 0.3 eV, the lowest energy that is looked at, so no onset is given. A clear window, in which it stays under 1 just above the plasmon, is looked for only where the plasmon lies under 5 eV.", "At 633 nm, by axis, ε is −0.26 + 19i across c and −10 + 21i along c. Depending on the polarisation, it reflects 53% across c and 65% along c, a contrast of 12 points.", "The absorption of a small sphere of it in water has no strong, clear peak between 0.5 and 5 eV, but rises to 41 μm² per μm³ by 5 eV. The sphere's plasmon needs ε₁ near −3.5 and a small ε₂.", "From 4.14 eV to 5.70 eV, ε₁ is negative for one polarisation and positive for another, and that is the widest of several such stretches. But to count as hyperbolic it has to be larger in size than ε₂ in both, and no such range is 0.05 eV wide. Within that stretch it comes nearest at 4.39 eV, where ε is 1.9 + 12i across c and −2.2 + 14i along c."]}, "run_times": {"this_property": ["r²SCAN single point with independent-particle optics (18 atoms, 200 k-points, 158 empty bands): 37 min on 4 vCPUs (AMD EPYC)."]}}